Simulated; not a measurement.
{"formula": "MnSiO3", "space_group": "P-1", "property": "electric field gradients and quadrupole couplings", "method": {"name": "r²SCAN+U (U = 1.7 eV on Mn)", "program": "dft", "known_error": "In our tests on 74 crystals, none a known magnet or with a U, 83 quadrupole couplings lay typically 10% from the measured ones, but small ones can be far off, and in four salts with nearly degenerate d orbitals Fe's Mössbauer splittings were mostly 1.6 to 3 times too large."}, "notes": ["The gradients are for atoms at rest. Vzz is the tensor's principal value of largest size. A coupling is the size of eQVzz/h, for the isotope's tabulated quadrupole moment Q (Stone, IAEA, INDC(NDS)-0833, 2021). A site's number counts its element's sites in the structure's order.", "The gradients are those of the magnetic state, whose order, uneven filling of the orbitals or slight distortion can give a site a gradient or an asymmetry that the structure's symmetry forbids. Where it makes a site's atoms differ, the largest is given. An NQR line leaves out the hyperfine field of that order, which would split it.", "The remaining notes are on the crystal's structure and ground state.", "In our tests on oxides of divalent Mn or Ni, the gap in r²SCAN with a U was mostly too narrow, by up to 1.8 eV.", "r²SCAN+U can choose the wrong magnetic order, or give one to a crystal that really has none."], "caution": "Some of these results are doubtful; see the notes after them.", "values": {"sites": {"Mn1": {"Vzz_1e21_V_per_m2": 4.12, "asymmetry": 0.61, "Vzz_axis": "at 88° to its shortest bond (to O)", "isotope": "55Mn", "quadrupole_coupling_size_MHz": 32.9, "highest_NQR_line_MHz": 9.28}, "Mn2": {"Vzz_1e21_V_per_m2": 2.14, "asymmetry": 0.95, "Vzz_axis": "at 72° to its shortest bond (to O)", "isotope": "55Mn", "quadrupole_coupling_size_MHz": 17.1, "highest_NQR_line_MHz": 4.56}, "Mn3": {"Vzz_1e21_V_per_m2": -2.55, "asymmetry": 0.38, "isotope": "55Mn", "quadrupole_coupling_size_MHz": 20.3, "highest_NQR_line_MHz": 5.94}, "Mn4": {"Vzz_1e21_V_per_m2": 6.69, "asymmetry": 0.68, "Vzz_axis": "at 89° to its shortest bond (to O)", "isotope": "55Mn", "quadrupole_coupling_size_MHz": 53.3, "highest_NQR_line_MHz": 14.9}, "Mn5": {"Vzz_1e21_V_per_m2": -7.65, "asymmetry": 0.22, "Vzz_axis": "towards a neighbouring O", "isotope": "55Mn", "quadrupole_coupling_size_MHz": 61.1, "highest_NQR_line_MHz": 18.1}, "Si1": {"Vzz_1e21_V_per_m2": -3.08, "asymmetry": 0.64}, "Si2": {"Vzz_1e21_V_per_m2": -2.09, "asymmetry": 0.8}, "Si3": {"Vzz_1e21_V_per_m2": -2.64, "asymmetry": 0.58}, "Si4": {"Vzz_1e21_V_per_m2": -3.13, "asymmetry": 0.32}, "Si5": {"Vzz_1e21_V_per_m2": -3.79, "asymmetry": 0.55}, "O1": {"Vzz_1e21_V_per_m2": 4.0, "asymmetry": 0.12, "isotope": "17O", "quadrupole_coupling_size_MHz": 2.47, "highest_NQR_line_MHz": 0.74}, "O2": {"Vzz_1e21_V_per_m2": 4.0, "asymmetry": 0.67, "isotope": "17O", "quadrupole_coupling_size_MHz": 2.48, "highest_NQR_line_MHz": 0.692}, "O3": {"Vzz_1e21_V_per_m2": 4.78, "asymmetry": 0.94, "isotope": "17O", "quadrupole_coupling_size_MHz": 2.96, "highest_NQR_line_MHz": 0.79}, "O4": {"Vzz_1e21_V_per_m2": 4.38, "asymmetry": 0.43, "isotope": "17O", "quadrupole_coupling_size_MHz": 2.71, "highest_NQR_line_MHz": 0.786}, "O5": {"Vzz_1e21_V_per_m2": -4.74, "asymmetry": 0.84, "isotope": "17O", "quadrupole_coupling_size_MHz": 2.94, "highest_NQR_line_MHz": 0.797}, "O6": {"Vzz_1e21_V_per_m2": 3.93, "asymmetry": 0.06, "isotope": "17O", "quadrupole_coupling_size_MHz": 2.43, "highest_NQR_line_MHz": 0.73}, "O7": {"Vzz_1e21_V_per_m2": 5.13, "asymmetry": 0.97, "isotope": "17O", "quadrupole_coupling_size_MHz": 3.17, "highest_NQR_line_MHz": 0.844}, "O8": {"Vzz_1e21_V_per_m2": 5.46, "asymmetry": 0.51, "isotope": "17O", "quadrupole_coupling_size_MHz": 3.38, "highest_NQR_line_MHz": 0.969}, "O9": {"Vzz_1e21_V_per_m2": 7.81, "asymmetry": 0.23, "isotope": "17O", "quadrupole_coupling_size_MHz": 4.83, "highest_NQR_line_MHz": 1.43}, "O10": {"Vzz_1e21_V_per_m2": 7.32, "asymmetry": 0.75, "isotope": "17O", "quadrupole_coupling_size_MHz": 4.53, "highest_NQR_line_MHz": 1.25}, "O11": {"Vzz_1e21_V_per_m2": 5.14, "asymmetry": 0.69, "isotope": "17O", "quadrupole_coupling_size_MHz": 3.18, "highest_NQR_line_MHz": 0.886}, "O12": {"Vzz_1e21_V_per_m2": 7.94, "asymmetry": 0.26, "isotope": "17O", "quadrupole_coupling_size_MHz": 4.92, "highest_NQR_line_MHz": 1.45}, "O13": {"Vzz_1e21_V_per_m2": -5.01, "asymmetry": 0.81, "isotope": "17O", "quadrupole_coupling_size_MHz": 3.1, "highest_NQR_line_MHz": 0.846}, "O14": {"Vzz_1e21_V_per_m2": 8.03, "asymmetry": 0.6, "isotope": "17O", "quadrupole_coupling_size_MHz": 4.97, "highest_NQR_line_MHz": 1.4}, "O15": {"Vzz_1e21_V_per_m2": 7.37, "asymmetry": 0.97, "isotope": "17O", "quadrupole_coupling_size_MHz": 4.56, "highest_NQR_line_MHz": 1.21}}}, "structure": {"cell": {"a": 6.706, "b": 7.642, "c": 11.86, "alpha": 105.6, "beta": 92.3, "gamma": 94.4}, "sites": [["Mn", "2i", 0.0285, 0.1229, 0.1467], ["Mn", "2i", 0.1296, 0.316, 0.4455], ["Mn", "2i", 0.1851, 0.5089, 0.7292], ["Mn", "2i", 0.2004, 0.6986, 0.0278], ["Mn", "2i", 0.3464, 0.9657, 0.2925], ["Si", "2i", 0.1507, 0.076, 0.6538], ["Si", "2i", 0.2456, 0.2545, 0.9091], ["Si", "2i", 0.2989, 0.5486, 0.2662], ["Si", "2i", 0.3628, 0.7404, 0.5335], ["Si", "2i", 0.4967, 0.2237, 0.1226], ["O", "2i", 0.0426, 0.0441, 0.3187], ["O", "2i", 0.0587, 0.1544, 0.9587], ["O", "2i", 0.1063, 0.2515, 0.6107], ["O", "2i", 0.11, 0.4053, 0.2689], ["O", "2i", 0.1858, 0.4511, 0.9032], ["O", "2i", 0.1954, 0.5995, 0.5658], ["O", "2i", 0.2603, 0.6961, 0.1951], ["O", "2i", 0.2664, 0.7982, 0.8704], ["O", "2i", 0.2824, 0.9449, 0.5589], ["O", "2i", 0.2984, 0.1398, 0.7765], ["O", "2i", 0.339, 0.0696, 0.1435], ["O", "2i", 0.3897, 0.6762, 0.3932], ["O", "2i", 0.4196, 0.23, 0.3997], ["O", "2i", 0.4481, 0.2587, 0.9927], ["O", "2i", 0.484, 0.4265, 0.2161]], "relaxed_in": "r²SCAN+U (U = 1.7 eV on Mn)", "starting_structure": "a measured one from the Crystallography Open Database"}, "ground_state": {"method": "r²SCAN+U", "program": "dft", "energy_above_hull_meV_per_atom": 0, "magnetic_order": "ferrimagnetic", "kind_of_order_is_decided_in_this_method": false}, "notes_on_the_results": {"notes": ["By Löwdin's projections, Mn1's d orbitals hold 5.21 electrons, and dxy + dx²−y² − (dxz + dyz)/2 − dz² is +0.02, with z along the axis of Vzz; Mn4's d orbitals hold 5.22 electrons, and dxy + dx²−y² − (dxz + dyz)/2 − dz² is +0.04, with z along the axis of Vzz; Mn5's d orbitals hold 5.20 electrons, and dxy + dx²−y² − (dxz + dyz)/2 − dz² is −0.03, with z along the axis of Vzz. These counts move charge from anions to cations, so they compare only between sites with like neighbours, and to about 0.03 electron. A positive imbalance makes Vzz more positive, but uneven p orbitals, which aren't counted, often outweigh it.", "Where the asymmetry is near 1, Vzz's sign and axis say little.", "The remaining notes are on the crystal's structure and ground state.", "The magnetic order is undecided, since the lowest states are too close to rank with confidence.", "The gap depends on the order: in r²SCAN+U and on the same k-points, another state, with opposed spins and no net moment, has a gap that is 0.08 eV wider."]}, "run_times": {"this_property": ["r²SCAN+U single point with electric field gradients (50 atoms, 96 k-points, spin-polarised): 6.3 min on 16 vCPUs (AMD EPYC).", "r²SCAN+U single point (50 atoms, 96 k-points, spin-polarised): 9.4 min on 16 vCPUs (AMD EPYC).", "Together these used 4.2 vCPU-hours."]}}